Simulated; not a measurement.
{"formula": "Fe2Al9", "space_group": "P2_1/c", "property": "thermal expansion", "method": {"name": "the quasi-harmonic approximation to first order (Grüneisen's relation), by finite displacements in r²SCAN", "program": "The DFT code for the forces and stresses, with our own scripts for the phonons and their sums", "known_error": "In our test of r²SCAN on 24 metals, mostly elements, the mean coefficient near 300 K was typically 10% from the measured one, and nine in ten were within 27%, while along an axis r²SCAN and PBEsol differed by up to 7 × 10⁻⁶/K in seven metals, and by 17 in a layered one."}, "notes": ["The phonons are frozen waves at 4 special wavevectors, in supercells of up to 44 atoms, with the crystal pulled and pushed by up to 0.8%.", "The modes and the stiffness are kept as at 0 K, so above 300 K a real crystal's coefficient usually rises further than these do.", "The full quasi-harmonic approximation, which lets the crystal soften as it swells, is no surer than the first order. Here the full approximation takes each frequency as a straight line in the strain. In our test on seven cubic crystals, a fifth to a third of its rise over the first-order value came from that simplification.", "The listed modes are at the volume of 0 K, and their Grüneisen parameters are for pressure from all sides. A single mode's is less sure than a group's, above all at a low frequency.", "In a metal the axes are much less sure than their mean.", "Left out are defects, melting and other changes of phase, and any anharmonicity beyond the modes' shift with strain.", "The spins are held in their order of 0 K at every temperature, so the change of volume as that order is lost, as in Invar, is left out too, as is their heat capacity.", "In our test the first-order coefficient in plain r²SCAN was 14 to 32% too low for Li, Na, K, Mg and Al.", "Heat's excitation of an ion's low-lying d or f levels isn't calculated, so where such levels are unequally filled the axes can be far off.", "In our test of r²SCAN on magnetic metals, the mean coefficient was 1% too high for Fe, 18% too high for Co, 19% too low for Ni (against values from memory), and 2.4 times the measured one for Cr, which is near its Néel point.", "A mean coefficient is over the directions, and at one temperature unless a range is named. The bulk moduli are Reuss's bound. Those at 0 and 300 K are the static lattice's at those temperatures' volumes, so they have only the softening that comes from swelling. The modes are grouped by frequency, and their Grüneisen parameters are weighted by heat capacity. Those, the thermal pressures and any compliances are at the volume of 0 K with zero-point motion, and the mean coefficient is the thermal pressure over three times the modulus there.", "Wavevectors q are in the reciprocal axes of the conventional cell.", "The remaining notes are on the crystal's structure and ground state.", "r²SCAN puts the magnetic metals Cr, Fe and Co too low in energy beside many of their compounds, so one that has been made can seem unstable, most of all where that element is among its competing phases."], "caution": "The crystal's structure or ground state is in some doubt; see the notes after the results.", "structure": {"cell": {"a": 6.089, "b": 6.326, "c": 8.601, "beta": 95.09}, "sites": [["Fe", "4e", 0.263, 0.1173, 0.834], ["Al", "2a", 0, 0, 0], ["Al", "4e", 0.0755, 0.6928, 0.2247], ["Al", "4e", 0.2213, 0.1195, 0.5454], ["Al", "4e", 0.3906, 0.6875, 0.4942], ["Al", "4e", 0.4179, 0.0472, 0.2703]], "relaxed_in": "r²SCAN", "starting_structure": "a calculated one from the Materials Project"}, "values": {"mean_linear_expansion_at_300_K_1e-6_per_K": 15.6, "expansion_by_axis_at_300_K_1e-6_per_K": {"a": 23, "b": 5.2, "c": 18.0}, "principal_expansions_at_300_K_1e-6_per_K": [5.2, 14.8, 27], "mean_linear_expansion_by_temperature_1e-6_per_K": {"100 K": 9.2, "200 K": 14.1, "300 K": 15.6, "400 K": 16.2, "500 K": 16.5, "700 K": 16.7, "1000 K": null, "1300 K": null}, "mean_linear_expansion_from_300_to_1000_K_1e-6_per_K": null, "fully_quasi_harmonic_expansion_at_300_K_1e-6_per_K": 18.0, "electrons_part_of_expansion_1e-6_per_K": -0.2, "mean_gruneisen_parameter_at_300_K": 1.83, "mean_frequency_by_third_of_the_modes_cm-1": {"lowest": 139, "middle": 242, "highest": 352}, "gruneisen_parameter_by_third_of_the_modes": {"lowest": 2.8, "middle": 1.4, "highest": 1.3}, "part_of_mean_expansion_by_third_of_the_modes_1e-6_per_K": {"lowest": 8.6, "middle": 4.0, "highest": 3.2}, "thermal_pressure_at_300_K_MPa_per_K": 4.5, "zero_point_swelling_percent_of_volume": 0.77, "volume_at_300_K_Å3_per_atom": 15.26, "density_at_300_K_g_per_cm3": 3.51, "static_bulk_modulus_GPa": 100, "bulk_modulus_at_0_K_GPa": 96, "bulk_modulus_at_300_K_GPa": 91, "heat_capacity_at_constant_pressure_at_300_K_J_per_K_mol_atoms": 22.9, "specific_heat_at_300_K_J_per_g_K": 0.71, "electrons_part_of_heat_capacity_J_per_K_mol_atoms": 0.3, "calculated_wavevectors": [{"at": "q = (0, 0, 1/2)", "percent_of_zone": 25.0, "modes_as_cm-1_and_gruneisen_parameter": [[63, 5.0], [63, 5.0], [83, 1.7], [83, 1.7], [90, 3.3], [90, 3.3], [108, 3.0], [108, 3.0], [127, 4.1], [127, 4.1], [143, 1.7], [143, 1.7], [154, 2.8], [154, 2.8], [164, 1.4], [164, 1.4], [167, 1.4], [167, 1.4], [194, 1.33], [194, 1.33], [195, 2.92], [195, 2.92], [206, 1.32], [206, 1.32], [213, 1.44], [213, 1.44], [223, 1.37], [223, 1.37], [232, 0.86], [232, 0.86], [233, 1.55], [233, 1.55], [241, 1.23], [241, 1.23], [247, 0.96], [247, 0.96], [255, 1.5], [255, 1.5], [263, 1.51], [263, 1.51], [269, 1.24], [269, 1.24], [282, 1.19], [282, 1.19], [297, 1.32], [297, 1.32], [311, 1.07], [311, 1.07], [318, 1.32], [318, 1.32], [322, 1.06], [322, 1.06], [335, 1.33], [335, 1.33], [350, 1.21], [350, 1.21], [354, 1.34], [354, 1.34], [363, 1.44], [363, 1.44], [384, 1.13], [384, 1.13], [396, 1.43], [396, 1.43], [436, 1.28], [436, 1.28]]}, {"at": "q = (0, 1/2, 1/2)", "percent_of_zone": 25.0, "modes_as_cm-1_and_gruneisen_parameter": [[82, 4.6], [82, 4.6], [100, 2.7], [100, 2.7], [108, 3.2], [108, 3.2], [119, 2.8], [119, 2.8], [133, 4.6], [133, 4.6], [139, 3.6], [139, 3.6], [158, 1.4], [158, 1.4], [164, 1.3], [164, 1.3], [169, 1.2], [169, 1.2], [183, 1.86], [183, 1.86], [195, 1.4], [195, 1.4], [200, 1.37], [200, 1.37], [205, 1.84], [205, 1.84], [216, 1.19], [216, 1.19], [222, 1.41], [222, 1.41], [228, 1.58], [228, 1.58], [251, 1.56], [251, 1.56], [251, 1.49], [251, 1.49], [261, 1.3], [261, 1.3], [267, 1.41], [267, 1.41], [270, 1.52], [270, 1.52], [283, 1.17], [283, 1.17], [305, 1.32], [305, 1.32], [306, 0.94], [306, 0.94], [318, 1.18], [318, 1.18], [320, 1.21], [320, 1.21], [333, 1.22], [333, 1.22], [344, 1.18], [344, 1.18], [358, 1.48], [358, 1.48], [370, 1.35], [370, 1.35], [378, 1.26], [378, 1.26], [389, 1.29], [389, 1.29], [441, 1.27], [441, 1.27]]}, {"at": "q = (1/2, 0, 1/2)", "percent_of_zone": 25.0, "modes_as_cm-1_and_gruneisen_parameter": [[72, 11.0], [72, 11.0], [103, 1.7], [103, 1.7], [117, 4.5], [117, 4.5], [130, 3.3], [130, 3.3], [132, 2.2], [132, 2.2], [140, 1.9], [140, 1.9], [146, 2.7], [146, 2.7], [165, 1.6], [165, 1.6], [171, 1.58], [171, 1.58], [185, 1.72], [185, 1.72], [193, 1.99], [193, 1.99], [199, 0.58], [199, 0.58], [207, 2.3], [207, 2.3], [214, 1.7], [214, 1.7], [228, 1.1], [228, 1.1], [234, 1.22], [234, 1.22], [237, 1.46], [237, 1.46], [250, 1.33], [250, 1.33], [254, 1.67], [254, 1.67], [263, 1.31], [263, 1.31], [267, 1.49], [267, 1.49], [283, 1.4], [283, 1.4], [292, 1.05], [292, 1.05], [312, 1.09], [312, 1.09], [315, 1.49], [315, 1.49], [327, 1.09], [327, 1.09], [344, 1.2], [344, 1.2], [351, 1.23], [351, 1.23], [364, 1.6], [364, 1.6], [374, 1.45], [374, 1.45], [376, 1.51], [376, 1.51], [387, 1.43], [387, 1.43], [438, 1.28], [438, 1.28]]}, {"at": "q = (1/2, 1/2, 1/2)", "percent_of_zone": 25.0, "modes_as_cm-1_and_gruneisen_parameter": [[78, 5.0], [78, 5.0], [95, 7.9], [95, 7.9], [124, 1.9], [124, 1.9], [131, 3.2], [131, 3.2], [138, 1.3], [138, 1.3], [143, 3.2], [143, 3.2], [145, 2.2], [145, 2.2], [161, 2.3], [161, 2.3], [161, 1.7], [161, 1.7], [176, 1.9], [176, 1.9], [187, 0.99], [187, 0.99], [201, 1.72], [201, 1.72], [216, 1.29], [216, 1.29], [222, 1.41], [222, 1.41], [231, 1.41], [231, 1.41], [232, 1.28], [232, 1.28], [237, 1.2], [237, 1.2], [249, 1.32], [249, 1.32], [255, 1.47], [255, 1.47], [263, 1.57], [263, 1.57], [274, 1.82], [274, 1.82], [290, 1.28], [290, 1.28], [291, 1.41], [291, 1.41], [309, 0.98], [309, 0.98], [324, 1.26], [324, 1.26], [335, 1.28], [335, 1.28], [336, 1.16], [336, 1.16], [342, 1.48], [342, 1.48], [358, 1.28], [358, 1.28], [368, 1.4], [368, 1.4], [380, 1.32], [380, 1.32], [395, 1.27], [395, 1.27], [439, 1.26], [439, 1.26]]}]}, "ground_state": {"method": "r²SCAN", "program": "dft", "energy_above_hull_meV_per_atom": 35, "magnetic_order": "ferromagnetic", "kind_of_order_is_decided_in_this_method": false}, "notes_on_the_results": {"notes": ["As a check, a set that samples the zone more coarsely (one special wavevector, in a supercell of 44 atoms) gives a mean coefficient of 14.9 × 10⁻⁶/K and a mean Grüneisen parameter of 1.75, both at 300 K. In one direction the two sets' coefficients differ by up to 3.9 × 10⁻⁶/K. Both sets were chosen by the learned potential PET-OMat, which gives 11.3 × 10⁻⁶/K for the mean coefficient at 300 K, on a structure that the potential relaxed and DFT didn't.", "By 1000 K its length in one direction has changed by over 1.7%, beyond which this first-order theory isn't trusted. At face value, and if the crystal stays solid, its mean coefficients in 10⁻⁶/K are 16.7 at 1000 K, 16.6 at 1300 K and an average of 16.5 from 300 to 1000 K, none of which is counted as a result.", "In the coarser set of wavevectors, the Grüneisen parameters of the groups of modes differ by up to 0.20, and their mean frequencies by up to 1%.", "No mode at these wavevectors has a negative Grüneisen parameter.", "In so low a symmetry the expansion's principal directions needn't be the cell's axes. That of the lowest coefficient lies at 90° to a, 0° to b and 90° to c, and that of the highest at 36° to a, 90° to b and 59° to c. At the rate that holds at 300 K, β changes by −0.63° for each 1000 K.", "In DFT the crystal has no imaginary mode at the wavevectors that were calculated for these numbers, near the volume that zero-point motion gives it. The electrons are smeared by 0.25 eV, which can hide an instability that comes from states near the Fermi level. The crystal is stable throughout the zone in the learned potential PET-OMat, on a structure that the potential relaxed and DFT didn't.", "A separate calculation of its harmonic spectrum, by frozen waves, found no imaginary mode at its own wavevectors.", "The remaining notes are on the crystal's structure and ground state.", "The magnetic order is undecided, since the lowest states are too close to rank with confidence. DFT often gives a metal weak moments that the real one lacks, so this one's may not be real."]}, "run_times": {"this_property": ["The learned potential PET-OMat, relaxation, and quasi-harmonic phonons in supercells (22-atom unit cell): 2.6 min on 16 vCPUs (AMD EPYC).", "r²SCAN single point, 758 runs (spin-polarised): from 19 s (22 atoms, 120 k-points, 549 eV cutoff) to 7.2 min (44 atoms, 48 k-points, 530 eV cutoff) on 16 vCPUs, summing to 42 h.", "Together these used 666 vCPU-hours."]}}